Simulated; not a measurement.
{"formula": "CrHfF6", "space_group": "I4/mmm", "property": "altermagnetism and spin splitting", "method": {"name": "r²SCAN+U (U = 1 eV on Cr)", "program": "dft", "known_error": "Its classing of a given order agreed with a second analysis for all 137 antiferromagnets in our tests, so it is as sure as the calculated order and structure."}, "notes": ["These values belong to the calculated collinear order, which may well not be the real one, and another order would have others.", "The values leave out spin–orbit coupling.", "The remaining notes are on the crystal's structure and ground state.", "In our tests on five chlorides and bromides, the gap in r²SCAN with a U was up to 1.5 eV too narrow. We have tested no fluoride, whose gap may be several eV too narrow.", "r²SCAN+U can choose the wrong magnetic order, or give one to a crystal that really has none.", "With a U, an order of the d orbitals can distort a crystal far more than it really does."], "caution": "The crystal's structure or ground state is in some doubt; see the notes after the results.", "structure": {"cell": {"a": 5.682, "c": 8.569}, "sites": [["Cr", "2a", 0, 0, 0], ["Hf", "2b", 0, 0, 0.5], ["F", "4e", 0, 0, 0.2693], ["F", "8h", 0.2495, 0.2495, 0]], "relaxed_in": "r²SCAN+U (U = 1 eV on Cr)", "starting_structure": "a guess, made by putting other elements into another crystal's structure, and relaxing or resizing it with learned potentials"}, "values": {"is_altermagnet": false, "largest_spin_moment_within_a_sphere_μB": 3.17}, "ground_state": {"method": "r²SCAN+U", "program": "dft", "energy_above_hull_meV_per_atom": 34, "magnetic_order": "antiferromagnetic"}, "notes_on_the_results": {"notes": ["In the calculated order, spins are opposed in all of the Cr–Cr pairs at 5.68 Å and in half at 5.87 Å. The real crystal's pattern can be another.", "It isn't an altermagnet, since a translation takes one spin's atoms to the other's, which makes the two spins' bands the same at every k-point. None of the orders that were searched is one.", "The remaining notes are on the crystal's structure and ground state.", "The crystal's relaxation began in space group Fm-3m with 8 atoms in the primitive cell, and didn't keep that symmetry.", "The lowest calculated mixture of competing phases rests on the fitted energy of Cr, with which that metal's compounds are usually off by 0.1 eV for each of its atoms, and seldom by over 0.3. Alloys and other metal-rich compounds of Cr are left out in r²SCAN+U, and one of them might lower the mixture."]}}